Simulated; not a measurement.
{"formula": "Ca2Cr(PO4)2·2H2O", "space_group": "P-1", "property": "magnetic ordering temperature, exchange couplings and magnons", "method": {"name": "r²SCAN+U (U = 1 eV on Cr) fit to collinear orders' energies, with a classical Monte Carlo", "program": "The DFT code and UppASD 6.0.2", "known_error": "On oxides and fluorides with a U it was mostly too low, and came within a quarter of the measured ordering temperature for 7 of 9 in our first test but only 1 of 11 in a second, where it gave 0.1 to 2 times the measured one, and it was far too high for a ferromagnetic iodide."}, "notes": ["These values belong to the calculated collinear order, which may well not be the real one, and another order would have others.", "The couplings are from the energies of collinear orders, with the relaxed crystal held. 14 runs were made, in cells of up to 38 atoms. The k-meshes have 24 to 32 points.", "They are fitted to E = −Σ J e·e over pairs of unit vectors, so a positive J favours parallel spins. There are 7 couplings, out to 8.6 Å, which take in those of longer bonds. They have as many terms as there are energies, so nothing tests the fit.", "The Curie–Weiss temperature is much rougher than an ordering temperature, and can have the wrong sign where couplings compete.", "A coupling's neighbours are the number of such pairs that an atom of its first site has, on average.", "With the same couplings, quantum spins S would have mean-field and Curie–Weiss temperatures (S + 1)/S times as large as these classical ones.", "With a U the couplings and magnons may still be too strong. Classical spins order too low, which can hide that in the temperature.", "The remaining notes are on the crystal's structure and ground state.", "In our tests on oxides, the gap in r²SCAN with a U missed measured ones by 0.5 eV on average, and was about as often too wide as too narrow.", "r²SCAN+U can choose the wrong magnetic order, or give one to a crystal that really has none."], "caution": "Some of these results are doubtful; see the notes after them.", "values": {"curie_temperature_K": 1.1, "mean_field_temperature_K": 4.5, "curie_weiss_temperature_K": 4.5, "model_keeps_the_order": true, "magnon_bandwidth_meV": 1.2, "spin_wave_stiffness_meV_Å2": 0.47, "exchange_stiffness_pJ_per_m": 0.0, "mean_spins_with_what_they_induce_μB": {"Cr": 4.0}, "chief_couplings": [{"pair": "Cr–Cr", "distance_Å": 5.59, "neighbours": 2, "J_meV": 0.56}, {"pair": "Cr–Cr", "distance_Å": 5.83, "neighbours": 2, "J_meV": 0.0}, {"pair": "Cr–Cr", "distance_Å": 6.49, "neighbours": 2, "J_meV": 0.02}, {"pair": "Cr–Cr", "distance_Å": 6.59, "neighbours": 2, "J_meV": 0.0}, {"pair": "Cr–Cr", "distance_Å": 7.41, "neighbours": 2, "J_meV": 0.0}, {"pair": "Cr–Cr", "distance_Å": 8.3, "neighbours": 2, "J_meV": 0.0}, {"pair": "Cr–Cr", "distance_Å": 8.62, "neighbours": 2, "J_meV": 0.0}]}, "structure": {"cell": {"a": 5.593, "b": 5.831, "c": 6.588, "alpha": 87.63, "beta": 74.4, "gamma": 69.23}, "sites": [["Ca", "2i", 0.327, 0.4016, 0.7656], ["Cr", "1a", 0, 0, 0], ["H", "2i", 0.0844, 0.7223, 0.3289], ["H", "2i", 0.1937, 0.0676, 0.5718], ["P", "2i", 0.3591, 0.2522, 0.2355], ["O", "2i", 0.0675, 0.1528, 0.7094], ["O", "2i", 0.1365, 0.3301, 0.1228], ["O", "2i", 0.3093, 0.4568, 0.4021], ["O", "2i", 0.3833, 0.0059, 0.3323], ["O", "2i", 0.3778, 0.7579, 0.9307]], "relaxed_in": "r²SCAN+U (U = 1 eV on Cr)", "starting_structure": "a calculated one from the Open Quantum Materials Database"}, "ground_state": {"method": "r²SCAN+U", "program": "dft", "energy_above_hull_meV_per_atom": 24, "magnetic_order": "ferromagnetic", "kind_of_order_is_decided_in_this_method": false}, "notes_on_the_results": {"notes": ["All of one atom's couplings add up to: Cr +1.16 meV.", "In the model this order is stable against every small turn, so no spiral, canting or other order lies lower.", "In one direction its order has next to no stiffness, since its layers or chains are hardly coupled or since couplings cancel, and a lone layer or chain of such spins never quite orders. So the Monte Carlo's figure is only an estimate: the temperature at which the order spreads across the finite sample that was simulated, or across one of its layers. Whether and where the real crystal orders would depend on its anisotropy and on quantum fluctuations, which are left out.", "The magnons are from linear spin-wave theory without anisotropy. Their stiffness is the geometric mean of three principal values that run from 0.04 to 8.8 meV Å².", "The remaining notes are on the crystal's structure and ground state.", "The magnetic order is undecided, since the lowest states are too close to rank with confidence."]}, "run_times": {"this_property": ["r²SCAN+U single point, 14 runs (38 atoms, spin-polarised): from 11 s to 27 s (both of those: 24 k-points) on 16 vCPUs (Intel Xeon), summing to 4.0 min.", "UppASD, classical Heisenberg Monte Carlo temperature scan with the model's ground state and spin waves (1 spin and 7 couplings per cell, supercells of some thousands of spins): 20 s on 16 vCPUs (AMD EPYC).", "Together these used 69 vCPU-minutes."]}}